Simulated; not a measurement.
{"formula": "Ag2F3", "space_group": "C2/c", "property": "orbital make-up of the electronic states", "method": {"name": "r²SCAN, with Löwdin's projections of the states", "program": "our DFT code", "known_error": "In our tests on 61 crystals, our DFT code and VASP agreed within 0.05 eV on a centre and 1 point on a share nine times in ten, but another choice of orbitals often changes a share by 10 to 60% of itself, and typically moves a centre by 0.1 eV, or by 0.3 for an early metal's d and 0.7 for a metal's p."}, "notes": ["Our DFT code projects the states on free atoms' orbitals, made orthogonal by Löwdin's method, and our own script averages over energy, so counts and shares are approximate.", "A shell's centre is the mean energy of the middle 80% of its filled states, over all its element's atoms, and its marks are the means around their 10% and 90% points. Its count includes its share of the bonds, so a formally empty shell has one too.", "What a shell has below the lowest energy that is counted, as in the 2s bands of N, O and F, is left out, so its count can be short.", "Energies are from the valence-band top, and states are counted down to −12 eV. A shell may have gaps between its marks, so its centre is a mean and needn't be a level. Weight in a distant band can pull a mark far out, and the centre too.", "The shares of the highest filled and the lowest empty state are means over any states that are degenerate with them. Those within 0.3 eV can differ, since a flatter band nearby can outweigh that state.", "The rest of the states lies in shells that aren't named, such as most elements' outer s, or in no orbital, as between the atoms. Most metals' empty p shells aren't projected on, so their neighbours' counts and shares take in part of that weight.", "The remaining notes are on the crystal's structure and ground state.", "r²SCAN can choose the wrong magnetic order, or give one to a crystal that really has none."], "caution": "The crystal's structure or ground state is in some doubt; see the notes after the results.", "values": {"filled_shells": {"Ag 4d": {"electrons_per_atom": 9.6, "centre_eV": -1.69, "lower_mark_eV": -4.7, "upper_mark_eV": -0.4}, "F 2p": {"electrons_per_atom": 5.7, "centre_eV": -3.76, "lower_mark_eV": -5.4, "upper_mark_eV": -1.1}}, "shares_within_0.3_eV_of_the_valence_band_top_percent": {"Ag 4d": 68, "F 2p": 30, "the rest": 2}, "shares_within_0.3_eV_of_the_conduction_band_bottom_percent": {"Ag 4d": 59, "F 2p": 38, "the rest": 3}, "shares_of_the_highest_filled_state_percent": {"Ag 4d": 55, "F 2p": 42, "the rest": 3}, "shares_of_the_lowest_empty_state_percent": {"Ag 4d": 62, "F 2p": 35, "the rest": 3}}, "structure": {"cell": {"a": 9.516, "b": 6.348, "c": 5.75, "beta": 122.71}, "sites": [["Ag", "4c", 0.25, 0.25, 0], ["Ag", "4e", 0, 0.2432, 0.25], ["F", "4e", 0, 0.864, 0.25], ["F", "8f", 0.2056, 0.4061, 0.6472]], "relaxed_in": "r²SCAN", "starting_structure": "a calculated one from the Open Quantum Materials Database"}, "ground_state": {"method": "r²SCAN", "program": "our DFT code", "energy_above_hull_meV_per_atom": 18, "magnetic_order": "antiferromagnetic", "kind_of_order_is_decided_in_this_method": false}, "notes_on_the_results": {"notes": ["The remaining notes are on the crystal's structure and ground state.", "The crystal's relaxation began in space group R-3c with 10 atoms in the primitive cell, and didn't keep that symmetry.", "The magnetic order is undecided, since the states that were compared may fill their orbitals differently.", "Against the structure on which the magnetic orders were first compared, the lowest one's relaxation strains the crystal by up to 4.6% and shifts atoms by up to 0.24 Å.", "Without a U, the gap in r²SCAN of a compound with moments on an open d shell can be several times too narrow."]}, "run_times": {"this_property": ["Our DFT code, r²SCAN single point with density of states (20 atoms, 100 k-points, 630-point k-mesh for the density of states, spin-polarised): 89 s on 16 vCPUs (AMD EPYC)."]}}